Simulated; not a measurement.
{"formula": "CrSi4O10", "space_group": "P-1", "property": "Bader charges", "method": {"name": "r²SCAN+U (U = 1 eV on Cr), with Bader's analysis of the density", "program": "our DFT code", "known_error": "In our tests on over 100 crystals, our DFT code's and VASP's mean charges of an element differed by 0.01 e in the median, and by about 0.3 e at most, in perchlorates, where our DFT code's match a calculation with all the electrons."}, "notes": ["Sites are numbered by element in the order of the structure's list, and are given only where an element's atoms differ by 0.05 e or more.", "A Bader charge is not an oxidation state: in a salt it's usually smaller, and in an alloy it also counts how the atoms share the space.", "Our own script averages the atoms' charges, and gives any maximum of the density on a bond between two like atoms of a non-metal or metalloid to those atoms.", "The remaining notes are on the crystal's structure and ground state.", "In our tests on oxides, the gap in r²SCAN with a U missed measured ones by 0.5 eV on average, and was about as often too wide as too narrow.", "r²SCAN+U can choose the wrong magnetic order, or give one to a crystal that really has none."], "caution": "The crystal's structure or ground state is in some doubt; see the notes after the results.", "values": {"mean_charges_e": {"Cr": 2.12, "Si": 3.35, "O": -1.55}, "charges_of_unlike_sites_e": {"O1": -1.41, "O2": -1.67, "O3": -1.67, "O4": -1.33, "O5": -1.68, "O6": -1.67, "O7": -1.68, "O8": -1.33, "O9": -1.41, "O10": -1.68}, "mean_basin_volumes_Å3": {"Cr": 7.8, "Si": 2.7, "O": 17.4}}, "structure": {"cell": {"a": 7.128, "b": 8.086, "c": 9.506, "alpha": 109, "beta": 102.5, "gamma": 108.19}, "sites": [["Cr", "2i", 0.2195, 0.1769, 0.0865], ["Si", "2i", 0.0985, 0.8991, 0.2625], ["Si", "2i", 0.2709, 0.6011, 0.2513], ["Si", "2i", 0.3318, 0.1194, 0.7721], ["Si", "2i", 0.4737, 0.7994, 0.611], ["O", "2i", 0.0684, 0.9657, 0.1141], ["O", "2i", 0.1039, 0.1105, 0.6863], ["O", "2i", 0.106, 0.6918, 0.2054], ["O", "2i", 0.1519, 0.3742, 0.1317], ["O", "2i", 0.3189, 0.055, 0.4036], ["O", "2i", 0.3236, 0.6352, 0.4352], ["O", "2i", 0.3456, 0.9207, 0.6803], ["O", "2i", 0.3591, 0.1517, 0.9559], ["O", "2i", 0.4451, 0.287, 0.2709], ["O", "2i", 0.4843, 0.6996, 0.2217]], "relaxed_in": "r²SCAN+U (U = 1 eV on Cr)", "starting_structure": "a calculated one from the Alexandria database"}, "ground_state": {"method": "r²SCAN+U", "program": "our DFT code", "energy_above_hull_meV_per_atom": 95, "magnetic_order": "ferromagnetic", "kind_of_order_is_decided_in_this_method": false}, "notes_on_the_results": {"notes": ["The basins leave out 16% of the cell, where the density is under 0.001 electrons per bohr³.", "The remaining notes are on the crystal's structure and ground state.", "The magnetic order is undecided, since the lowest states are too close to rank with confidence."]}, "run_times": {"this_property": ["Our DFT code, r²SCAN+U single point with Bader charges (30 atoms, 100 k-points, spin-polarised): 71 s on 16 vCPUs (AMD EPYC)."]}}